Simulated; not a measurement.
{"formula": "Rb2HgO2", "space_group": "I4/mmm", "property": "spin–orbit splittings at the band edges", "method": {"name": "r²SCAN with spin–orbit coupling", "program": "dft", "known_error": "In our tests on 11 semiconductors with no atom heavier than tellurium, r²SCAN's split-off energies were typically 5% under the measured ones (in Carrier and Wei, arXiv:cond-mat/0403409), while its gaps are usually too narrow, and its spin splittings have had only one test against measurement (Sakano et al., arXiv:1205.3005)."}, "notes": ["The bands, and so the gap, were made self-consistent with spin–orbit coupling, with no atom moved.", "The crystal has an inversion, which with time reversal keeps every level twofold, so no band's spins are split.", "Coordinates of k are in the reciprocal axes of the conventional cell.", "The remaining notes are on the crystal's structure and ground state.", "The gap in r²SCAN is typically 20 to 30% too narrow, by our tests."], "values": {"r²SCAN_gap_without_the_coupling_eV": 2.58, "r²SCAN_gap_with_the_coupling_eV": 2.5, "valence_top_at": "Γ", "conduction_bottom_at": "near k = (0.47, 0, 0)", "valence_spin_splitting_meV": 0, "valence_spin_splitting_coefficient_α_eV_Å": 0, "conduction_spin_splitting_meV": 0, "conduction_spin_splitting_coefficient_α_eV_Å": 0}, "structure": {"cell": {"a": 4.135, "c": 14.246}, "sites": [["Rb", "4e", 0, 0, 0.3328], ["Hg", "2a", 0, 0, 0], ["O", "4e", 0, 0, 0.1381]], "relaxed_in": "r²SCAN", "starting_structure": "a measured one from the Crystallography Open Database"}, "ground_state": {"method": "r²SCAN", "program": "dft", "energy_above_hull_meV_per_atom": 0, "magnetic_order": "none"}, "notes_on_the_results": {"notes": ["Without the coupling, neither edge is a threefold level that lies clear of the other bands, so no split-off energy is given."]}, "run_times": {"this_property": ["r²SCAN+SOC single point with band energies (5 atoms, 72 k-points, with a search for the band edges over many further k-points): 4 s on 16 vCPUs (AMD EPYC)."]}}